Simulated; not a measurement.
{"formula": "Ga2Ge2O7", "space_group": "C2/m", "property": "electronic permittivity and Born charges", "method": {"name": "HSE06 perturbation theory, with the ions held, on the structure from r²SCAN", "program": "dft", "known_error": "In our tests of HSE06 on 19 crystals without moments, the electronic permittivity was typically 2% from the measured one, and at worst 35% too low."}, "notes": ["The indices and the reflectance, at normal incidence, hold well below the gap and above the vibrations, and the polarisability is by Clausius and Mossotti's relation. A single permittivity is a mean over directions, and the single index and the reflectance follow from the mean electronic permittivity. The principal indices are listed lowest first, and the birefringence is their spread.", "Tensors have x along a and y in the plane of a and b, and a Born tensor is that of the atom at its site's listed position, with a row for each direction of the field. An element's sites are numbered in the structure's order.", "The remaining notes are on the crystal's structure and ground state.", "The gap in r²SCAN is typically 20 to 30% too narrow, by our tests."], "caution": "Some of these results are doubtful; see the notes after them.", "values": {"electronic_permittivity": 3.41, "refractive_index": 1.85, "principal_refractive_indices": [1.828, 1.832, 1.877], "birefringence": 0.048, "reflectance_below_the_gap": 0.088, "electronic_polarisability_Å3_per_formula_unit": 13.1, "electronic_permittivity_tensor": [[3.51, 0, -0.03], [0, 3.34, 0], [-0.03, 0, 3.36]], "born_charges_e": [{"site": "Ga", "mean": 3.37, "tensor": [[3.52, 0, -0.09], [0, 3.39, 0], [0, 0, 3.21]]}, {"site": "Ge", "mean": 3.74, "tensor": [[4.23, 0, -0.16], [0, 3.37, 0], [-0.24, 0, 3.63]]}, {"site": "O1", "mean": -2.01, "tensor": [[-3.31, 0, 0.64], [0, -1.24, 0], [0.72, 0, -1.49]]}, {"site": "O2", "mean": -2.17, "tensor": [[-2.04, 0, -0.18], [0, -1.89, 0], [-0.24, 0, -2.58]]}, {"site": "O3", "mean": -1.97, "tensor": [[-2.03, 0.26, 0.06], [0.24, -2.13, 0.68], [0.06, 0.63, -1.76]]}]}, "structure": {"cell": {"a": 6.114, "b": 8.454, "c": 4.888, "beta": 101.78}, "sites": [["Ga", "4g", 0, 0.309, 0], ["Ge", "4i", 0.2488, 0, 0.3944], ["O", "2c", 0, 0, 0.5], ["O", "4i", 0.4291, 0, 0.7354], ["O", "8j", 0.2362, 0.1771, 0.2017]], "relaxed_in": "r²SCAN", "starting_structure": "a calculated one from the Open Quantum Materials Database"}, "ground_state": {"method": "r²SCAN", "program": "dft", "energy_above_hull_meV_per_atom": 82, "magnetic_order": "none"}, "notes_on_the_results": {"notes": ["Those differ slightly, which adds to the error of any difference between the runs, and can by itself fail a check.", "The field's first k-mesh was too coarse, so HSE06's response is from a finer one.", "The structure's stability wasn't tested in HSE06. In r²SCAN a vibration at Γ is imaginary, at 69i cm⁻¹.", "The remaining notes are on the crystal's structure and ground state.", "Another structure of this formula, one built by analogy in space group C2/c, lies 47 meV per atom below the crystal."]}, "run_times": {"this_property": ["HSE06 single point (11 atoms, 24 k-points): 5 s on 16 vCPUs (Intel Xeon).", "HSE06 DFPT permittivity and Born charges with their ground state (11 atoms, 24 k-points): 2.8 min on 16 vCPUs (AMD EPYC).", "HSE06 DFPT permittivity and Born charges with their ground state (11 atoms, 80 k-points, further k-points of its own for the field's response): 60 s on 16 vCPUs (Intel Xeon).", "Together these used 63 vCPU-minutes."]}}